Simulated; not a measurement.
{"formula": "NaCaFe2Cl8", "space_group": "P-1", "property": "magnetic ground state among collinear orders", "method": {"name": "r²SCAN+U+rVV10 (U = 2.5 eV on Fe)", "program": "dft", "known_error": "On oxides and halides with a U in our tests, it told rightly whether a magnet has a net moment or is an antiferromagnet in 158 of 184, missed measured ordered moments by 0.3 μB on average, and gave an order to 10 of 11 that really have none. Its competing phases and elements may have used any of our builds. Put on one zero, their energies agreed within 0.13 meV per atom in nine of ten, but about one magnetic run in fifty ended in another state."}, "notes": ["The moments are spins alone, and a site's is that within a sphere whose radius is about 0.4 of its atom's shortest bond.", "A label such as Cl3 counts that element's sites, in the structure's order.", "In our tests on five chlorides and bromides, the gap in r²SCAN with a U was up to 1.5 eV too narrow.", "With a U, an order of the d orbitals can distort a crystal far more than it really does."], "caution": "Some of these results are doubtful; see the notes after them.", "structure": {"cell": {"a": 6.379, "b": 6.409, "c": 8.9, "alpha": 87.44, "beta": 85.43, "gamma": 62.21}, "sites": [["Na", "1a", 0, 0, 0], ["Ca", "1b", 0, 0, 0.5], ["Fe", "2i", 0.2531, 0.3663, 0.7669], ["Cl", "2i", 0.0687, 0.628, 0.3299], ["Cl", "2i", 0.2533, 0.724, 0.7389], ["Cl", "2i", 0.2573, 0.2498, 0.0066], ["Cl", "2i", 0.4094, 0.9264, 0.343]], "relaxed_in": "r²SCAN+U+rVV10 (U = 2.5 eV on Fe)", "starting_structure": "a calculated one from the Alexandria database"}, "values": {"magnetic_order": "antiferromagnetic", "kind_of_order_is_decided_in_this_method": false, "net_moment_μB_per_formula_unit": 0.0, "site_moments_μB": {"Fe": [3.7, -3.7], "Cl3": [0.13, -0.13], "Cl4": [0.09, -0.09], "Cl2": [0.06, -0.06], "Cl1": [0.07, -0.07]}, "list_of_orders": [{"order": "the ground state's order (spins opposed in all of the Fe–Fe pairs at 4.89 Å, all at 5.70 Å and none at 6.11 Å)", "energy_meV_per_magnetic_atom": -0.5}, {"order": "spins opposed in all of the Fe–Fe pairs at 4.89 Å, all at 5.70 Å and all at 6.11 Å", "energy_meV_per_magnetic_atom": -0.2}, {"order": "spins opposed in all of the Fe–Fe pairs at 4.89 Å, none at 5.70 Å and all at 6.11 Å", "energy_meV_per_magnetic_atom": -0.1}, {"order": "parallel spins", "energy_meV_per_magnetic_atom": 0}]}, "ground_state": {"method": "r²SCAN+U+rVV10", "program": "dft", "energy_above_hull_meV_per_atom": 119}, "notes_on_the_results": {"notes": ["By their coarse meshes of k-points, the list's energies can be several meV off.", "The lowest orders that were compared lie within 1 meV per magnetic atom of each other, so in this method the crystal would order only below about 10 K, if at all, unless other pairs of spins couple more strongly.", "The crystal's relaxation began in space group P-3 with 12 atoms in the primitive cell, and didn't keep that symmetry.", "The magnetic order is undecided, since the lowest states are too close to rank with confidence. One of them has a net moment of 9.0 μB per formula unit, and the values are for another. Spins are opposed in all of the Fe–Fe pairs at 4.89 Å and in all at 5.70 Å. The spins form alternating (1 −2 0) layers, 2.2 Å apart.", "This is the lowest state found from 23 collinear starts. The list's distances and energies, per Fe, are from rougher runs with fewer k-points, on the structure relaxed from parallel spins. With the full k-points, and relaxed only where that promised a gain, this state lies 0.5 meV per Fe below parallel spins. Relaxing this order promised next to no gain, so its structure is the one to which the parallel start relaxed. The list leaves out further states, from 0.0 up.", "The electrons with a U may settle in several states, and this is the lowest that a search found in this cell. The orbitals with a U have less symmetry than the starting structure, and the atoms were free to follow. A run that starts from free atoms' orbitals, with high parallel spins, ends instead in a metal. That lies 33 meV per atom above the lowest state that a search of the orbitals finds, with both on a starting guess that a learned potential had relaxed and DFT hadn't."]}}